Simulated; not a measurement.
{"formula": "Ba7Pt(BO3)6", "space_group": "R-3", "property": "dielectric response", "method": {"name": "r²SCAN perturbation theory, at 0 K", "program": "dft", "known_error": "In our tests against measurements, in r²SCAN, electronic permittivities under 5, in transition metals' compounds, were typically 10% off (4 crystals), and static ones under 20 were 4% off (85, mostly measured at room temperature)."}, "notes": ["The indices and the reflectance, at normal incidence, hold well below the gap and above the vibrations, and the polarisability is by Clausius and Mossotti's relation. A single permittivity is a mean over directions, and the single index and the reflectance follow from the mean electronic permittivity. The principal indices are listed lowest first, and the birefringence is their spread.", "Tensors have x along a and y in the plane of a and b, and a Born tensor is that of the atom at its site's listed position, with a row for each direction of the field. An element's sites are numbered in the structure's order.", "The listed frequencies are harmonic, at Γ and transverse, with each degenerate set given once. Stability away from Γ wasn't calculated.", "The values leave out spin–orbit coupling.", "The remaining notes are on the crystal's structure and ground state.", "In our tests on compounds of Rh, Ir, Pd, Pt or Au with oxygen or a halogen, the gap in r²SCAN was typically 30 to 50% narrower than HSE06's, which may itself be too wide.", "With spin–orbit coupling a gap in r²SCAN is usually too narrow, so it needn't be nearer the real one than the gap without."], "structure": {"cell": {"a": 13.09, "c": 9.503}, "sites": [["Ba", "3a", 0, 0, 0], ["Ba", "18f", 0.0347, 0.4668, 0.2995], ["Pt", "3b", 0, 0, 0.5], ["B", "18f", 0.0561, 0.1879, 0.2555], ["O", "18f", 0.0092, 0.2536, 0.2048], ["O", "18f", 0.0261, 0.1481, 0.3964], ["O", "18f", 0.0346, 0.8668, 0.1809]], "relaxed_in": "r²SCAN", "starting_structure": "a guess, made by putting other elements into another crystal's structure, and relaxing or resizing it with learned potentials"}, "values": {"static_permittivity": 11.1, "electronic_permittivity": 3.42, "ionic_permittivity": 7.7, "refractive_index": 1.85, "principal_refractive_indices": [1.841, 1.841, 1.868], "birefringence": 0.027, "reflectance_below_the_gap": 0.089, "electronic_polarisability_Å3_per_formula_unit": 50.1, "static_permittivity_tensor": [[11.0, 0, 0], [0, 11.0, 0], [0, 0, 11.4]], "electronic_permittivity_tensor": [[3.39, 0, 0], [0, 3.39, 0], [0, 0, 3.49]], "born_charges_e": [{"site": "Ba1", "mean": 2.77, "tensor": [[2.41, -0.05, 0], [0.05, 2.41, 0], [0, 0, 3.49]]}, {"site": "Ba2", "mean": 2.73, "tensor": [[2.82, 0.43, 0.13], [0.35, 2.86, 0.04], [0.24, -0.24, 2.51]]}, {"site": "Pt", "mean": 2.81, "tensor": [[2.82, -0.33, 0], [0.33, 2.82, 0], [0, 0, 2.79]]}, {"site": "B", "mean": 2.09, "tensor": [[2.21, -0.69, -0.07], [-0.42, 1.21, -1.45], [-0.64, -0.63, 2.85]]}, {"site": "O1", "mean": -2.08, "tensor": [[-2.19, 0.47, -0.33], [0.63, -2.09, 0.74], [-0.33, 0.48, -1.94]]}, {"site": "O2", "mean": -1.7, "tensor": [[-1.17, 0.23, -0.28], [-0.09, -1.57, 1.06], [0.07, 0.74, -2.36]]}, {"site": "O3", "mean": -1.97, "tensor": [[-1.82, -0.08, 0.04], [-0.24, -1.98, -0.23], [-0.23, -0.26, -2.1]]}], "infrared_active_frequencies_cm-1": [61, 67, 81, 92, 109, 123, 125, 137, 168, 174, 186, 195, 247, 261, 270, 273, 297, 310, 328, 365, 591, 592, 613, 629, 733, 737, 909, 911, 1120, 1143, 1304, 1323], "permittivity_that_each_adds": [0.52, 0.43, 0.22, 0.11, 1.13, 0.84, 0.16, 0.13, 1.65, 0.12, 0.09, 0.15, 0.63, 0.14, 0.17, 0.27, 0.09, 0.13, 0.06, 0.1, 0.01, 0.0, 0.01, 0.01, 0.05, 0.01, 0.01, 0.01, 0.21, 0.11, 0.11, 0.01], "other_optical_frequencies_cm-1": [68, 71, 83, 98, 99, 130, 152, 158, 180, 197, 224, 241, 250, 267, 273, 324, 327, 335, 574, 576, 608, 608, 741, 748, 910, 915, 1151, 1208, 1316, 1322], "highest_polar_longitudinal_frequency_cm-1": 1342}, "ground_state": {"method": "r²SCAN", "program": "dft", "energy_above_hull_meV_per_atom": 0, "magnetic_order": "none"}, "notes_on_the_results": {"notes": ["Of the 7.70 that the ions add to the mean permittivity, 1.65 comes from the vibration at 168 cm⁻¹ (kinetic energy 72% O and 21% Ba), 1.13 from that at 109 cm⁻¹ (57% Ba, 27% Pt and 15% O) and 0.84 from that at 123 cm⁻¹ (40% Ba, 36% Pt and 21% O). The lowest vibration that adds 0.1 or more is at 61 cm⁻¹ (87% Ba), and adds 0.52. The polar vibrations' mean frequency, weighted by what each adds and taken over inverse squares, is 119 cm⁻¹.", "The lowest optical vibration's kinetic energy is 87% Ba, and the highest one's 74% B and 26% O.", "The structure's symmetry forbids piezoelectricity."]}, "run_times": {"this_property": ["r²SCAN DFPT Γ-point phonons, permittivity and Born charges with their ground state (32 atoms, 3×3×3 k-mesh, further k-points of its own for the field's response): 72 s on 16 vCPUs (AMD EPYC)."]}}